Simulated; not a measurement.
{"material": "amorphous Ta₀.₈Hf₀.₂O₂.₀₆N₀.₂₃ on 4H-SiC", "family": "amorphous insulators on GaN and silicon carbide", "design": {"channel": "4H-SiC", "host": "Ta", "guest": "Hf", "share": 0.2, "nitrogen": 0.1}, "what": "one periodic stack of amorphous Ta₀.₈Hf₀.₂O₂.₀₆N₀.₂₃ and 4H-SiC(0001), with two interfaces", "formula": "Hf6Ta24C120H24N8O72Si120", "method": "Quenched from the melt with the learned potential PET-MAD, and partly relaxed in r²SCAN with the channel's inner planes held. The barriers use this stack's line-up, HSE06 edges for the channel, and dielectric-dependent PBE0 edges for the vibrating glass. The channel is two mirrored halves, whose backs are capped with hydrogen and face each other across a gap.", "check_against_measurements": {"summary": "Barriers for holes were compared with 18 photoemission values from three groups, mostly of simple oxides on GaN. A change of insulator within one group's values was 0.63 eV off, against 1.03 eV for predicting no change, but among the metal oxides alone it was hardly better than predicting no change. Barriers for electrons failed the same check (1.6 eV off, no better than no change), and oxynitrides, the interface's own dipole and the other properties are unchecked.", "properties": {"barrier for holes": {"bar": "missed, with an error in a change of 0.63 eV, where 0.5 was allowed and predicting no change gives 1.03", "least_change_taken_as_resolved": "0.65 eV"}}, "failed": {"barrier for electrons": "an error in a change of 1.63 eV, against a bar of 0.50 and 1.60 for predicting no change"}}, "known_limit": "Against 12 measured cases on GaN and SiC, ten of this method's conduction edges were within about 0.8 eV, as often high as low. MgO's was about 3 eV too low, and that of an oxide of Al and Ti 1.5 eV too high. So a change in the barrier for electrons between insulators was no better than predicting none.", "caveats": ["By our own rule, a cell is partly crystallised if its cations' strongest Bragg peak is over half a perfect crystal's. Glassy ones have 0.15 to 0.4 of it, and some lie between.", "The hybrid's gaps of these glasses can miss those of real films by about 2 eV either way. Silica's is 9.9 eV against a measured 8.9 (Afanas'ev and Stesmans, 2000), and MgO's barriers on GaN are 2.3 eV for holes and 0.1 for electrons, against a measured 1.2 and 2.8 (Supardan and colleagues, 2019)."], "quench_ps": 13.8, "partly_crystallised": false, "strongest_bragg_peak_of_the_cations": 0.375, "barriers_ev": {"electrons": 0.192, "holes": 1.734}, "r2scan_gap_at_one_k_point_ev": 1.822, "largest_force_left_ev_angstrom": 0.16, "structure_from_learned_potential": {"lattice_angstrom": [[9.228, 5.328, 0.0], [-9.228, 5.328, 0.0], [0.0, 0.0, 45.687]], "sites_fractional": [["Si", 0.9967, 0.4996, 0.602], ["Si", 0.1645, 0.8303, 0.6014], ["Si", 0.9983, 0.002, 0.5958], ["Si", 0.1651, 0.3234, 0.6027], ["Si", 0.3315, 0.6671, 0.5997], ["Si", 0.3264, 0.1604, 0.5991], ["Si", 0.4964, 0.5046, 0.6024], ["Si", 0.6629, 0.8364, 0.5971], ["Si", 0.5, 0.002, 0.5972], ["Si", 0.6648, 0.3307, 0.6003], ["Si", 0.8308, 0.666, 0.5994], ["Si", 0.8308, 0.168, 0.6], ["C", 0.1627, 0.6648, 0.5873], ["C", 0.3288, 0.9955, 0.5856], ["C", 0.1657, 0.1657, 0.5843], ["C", 0.3284, 0.4968, 0.5875], ["C", 0.4963, 0.8326, 0.5847], ["C", 0.4969, 0.3337, 0.5886], ["C", 0.6647, 0.667, 0.5862], ["C", 0.8308, 0.0023, 0.5847], ["C", 0.6666, 0.1681, 0.5849], ["C", 0.8314, 0.4993, 0.5867], ["C", 0.9997, 0.832, 0.5862], ["C", 0.0013, 0.3343, 0.5883], ["Si", 0.1656, 0.6662, 0.5453], ["Si", 0.3317, 0.9987, 0.5445], ["Si", 0.167, 0.1674, 0.544], ["Si", 0.3319, 0.4987, 0.5456], ["Si", 0.4991, 0.8329, 0.5439], ["Si", 0.4994, 0.3338, 0.5457], ["Si", 0.6659, 0.666, 0.5448], ["Si", 0.8327, 0.001, 0.5439], ["Si", 0.6671, 0.1674, 0.5443], ["Si", 0.8331, 0.4997, 0.545], ["Si", 0.0006, 0.8327, 0.5445], ["Si", 0.0009, 0.3341, 0.5458], ["C", 0.1667, 0.5, 0.5311], ["C", 0.3333, 0.8333, 0.5311], ["C", 0.1667, 1.0, 0.5311], ["C", 0.3333, 0.3333, 0.5311], ["C", 0.5, 0.6667, 0.5311], ["C", 0.5, 0.1667, 0.5311], ["C", 0.6667, 0.5, 0.5311], ["C", 0.8333, 0.8333, 0.5311], ["C", 0.6667, 1.0, 0.5311], ["C", 0.8333, 0.3333, 0.5311], ["C", 0.0, 0.6667, 0.5311], ["C", 0.0, 0.1667, 0.5311], ["Si", 0.1667, 0.5, 0.4896], ["Si", 0.3333, 0.8333, 0.4896], ["Si", 0.1667, 1.0, 0.4896], ["Si", 0.3333, 0.3333, 0.4896], ["Si", 0.5, 0.6667, 0.4896], ["Si", 0.5, 0.1667, 0.4896], ["Si", 0.6667, 0.5, 0.4896], ["Si", 0.8333, 0.8333, 0.4896], ["Si", 0.6667, 1.0, 0.4896], ["Si", 0.8333, 0.3333, 0.4896], ["Si", 0.0, 0.6667, 0.4896], ["Si", 0.0, 0.1667, 0.4896], ["C", 0.1667, 0.6667, 0.4758], ["C", 0.3333, 0.0, 0.4758], ["C", 0.1667, 0.1667, 0.4758], ["C", 0.3333, 0.5, 0.4758], ["C", 0.5, 0.8333, 0.4758], ["C", 0.5, 0.3333, 0.4758], ["C", 0.6667, 0.6667, 0.4758], ["C", 0.8333, 0.0, 0.4758], ["C", 0.6667, 0.1667, 0.4758], ["C", 0.8333, 0.5, 0.4758], ["C", 0.0, 0.8333, 0.4758], ["C", 0.0, 0.3333, 0.4758], ["Si", 0.1667, 0.6667, 0.4345], ["Si", 0.3333, 0.0, 0.4345], ["Si", 0.1667, 0.1667, 0.4345], ["Si", 0.3333, 0.5, 0.4345], ["Si", 0.5, 0.8333, 0.4345], ["Si", 0.5, 0.3333, 0.4345], ["Si", 0.6667, 0.6667, 0.4345], ["Si", 0.8333, 0.0, 0.4345], ["Si", 0.6667, 0.1667, 0.4345], ["Si", 0.8333, 0.5, 0.4345], ["Si", 0.0, 0.8333, 0.4345], ["Si", 0.0, 0.3333, 0.4345], ["C", 1.0, 0.5, 0.4208], ["C", 0.1667, 0.8333, 0.4208], ["C", 0.0, 0.0, 0.4208], ["C", 0.1667, 0.3333, 0.4208], ["C", 0.3333, 0.6667, 0.4208], ["C", 0.3333, 0.1667, 0.4208], ["C", 0.5, 0.5, 0.4208], ["C", 0.6667, 0.8333, 0.4208], ["C", 0.5, 1.0, 0.4208], ["C", 0.6667, 0.3333, 0.4208], ["C", 0.8333, 0.6667, 0.4208], ["C", 0.8333, 0.1667, 0.4208], ["Si", 1.0, 0.5, 0.3794], ["Si", 0.1667, 0.8333, 0.3794], ["Si", 0.0, 0.0, 0.3794], ["Si", 0.1667, 0.3333, 0.3794], ["Si", 0.3333, 0.6667, 0.3794], ["Si", 0.3333, 0.1667, 0.3794], ["Si", 0.5, 0.5, 0.3794], ["Si", 0.6667, 0.8333, 0.3794], ["Si", 0.5, 1.0, 0.3794], ["Si", 0.6667, 0.3333, 0.3794], ["Si", 0.8333, 0.6667, 0.3794], ["Si", 0.8333, 0.1667, 0.3794], ["C", 0.1667, 0.6667, 0.3656], ["C", 0.3333, 0.0, 0.3656], ["C", 0.1667, 0.1667, 0.3656], ["C", 0.3333, 0.5, 0.3656], ["C", 0.5, 0.8333, 0.3656], ["C", 0.5, 0.3333, 0.3656], ["C", 0.6667, 0.6667, 0.3656], ["C", 0.8333, 0.0, 0.3656], ["C", 0.6667, 0.1667, 0.3656], ["C", 0.8333, 0.5, 0.3656], ["C", 0.0, 0.8333, 0.3656], ["C", 0.0, 0.3333, 0.3656], ["H", 0.1667, 0.6667, 0.3422], ["H", 0.3333, 0.0, 0.3422], ["H", 0.1667, 0.1667, 0.3422], ["H", 0.3333, 0.5, 0.3422], ["H", 0.5, 0.8333, 0.3422], ["H", 0.5, 0.3333, 0.3422], ["H", 0.6667, 0.6667, 0.3422], ["H", 0.8333, 0.0, 0.3422], ["H", 0.6667, 0.1667, 0.3422], ["H", 0.8333, 0.5, 0.3422], ["H", 0.0, 0.8333, 0.3422], ["H", 0.0, 0.3333, 0.3422], ["Si", 0.997, 0.5095, 0.9974], ["Si", 0.1679, 0.84, 0.0016], ["Si", 0.0035, 0.0042, 0.0001], ["Si", 0.169, 0.3408, 0.9997], ["Si", 0.3312, 0.6723, 0.0024], ["Si", 0.3363, 0.1708, 0.9987], ["Si", 0.4969, 0.5102, 0.9984], ["Si", 0.6678, 0.8393, 0.001], ["Si", 0.5021, 0.0032, 0.9997], ["Si", 0.6639, 0.3359, 0.9983], ["Si", 0.8312, 0.6694, 0.9998], ["Si", 0.8332, 0.1691, 0.9993], ["C", 0.1632, 0.6701, 0.014], ["C", 0.3374, 0.006, 0.014], ["C", 0.1698, 0.1721, 0.0131], ["C", 0.3319, 0.5045, 0.0144], ["C", 0.5007, 0.838, 0.0146], ["C", 0.4995, 0.3406, 0.0121], ["C", 0.6656, 0.6709, 0.0134], ["C", 0.8366, 0.0052, 0.0139], ["C", 0.6679, 0.1708, 0.0131], ["C", 0.83, 0.5016, 0.013], ["C", 0.9984, 0.8364, 0.0141], ["C", 0.9993, 0.3395, 0.0118], ["Si", 0.1652, 0.6666, 0.0552], ["Si", 0.3345, 0.0014, 0.0551], ["Si", 0.1676, 0.1677, 0.0547], ["Si", 0.3331, 0.5002, 0.0553], ["Si", 0.5002, 0.8345, 0.0555], ["Si", 0.5, 0.3349, 0.0542], ["Si", 0.6663, 0.6669, 0.0548], ["Si", 0.8342, 0.001, 0.0551], ["Si", 0.6671, 0.1676, 0.0547], ["Si", 0.8326, 0.4998, 0.0545], ["Si", 0.9994, 0.8337, 0.0552], ["Si", 0.9996, 0.3347, 0.0542], ["C", 0.1667, 0.5, 0.0688], ["C", 0.3333, 0.8333, 0.0688], ["C", 0.1667, 1.0, 0.0688], ["C", 0.3333, 0.3333, 0.0688], ["C", 0.5, 0.6667, 0.0688], ["C", 0.5, 0.1667, 0.0688], ["C", 0.6667, 0.5, 0.0688], ["C", 0.8333, 0.8333, 0.0688], ["C", 0.6667, 1.0, 0.0688], ["C", 0.8333, 0.3333, 0.0688], ["C", 0.0, 0.6667, 0.0688], ["C", 0.0, 0.1667, 0.0688], ["Si", 0.1667, 0.5, 0.1102], ["Si", 0.3333, 0.8333, 0.1102], ["Si", 0.1667, 1.0, 0.1102], ["Si", 0.3333, 0.3333, 0.1102], ["Si", 0.5, 0.6667, 0.1102], ["Si", 0.5, 0.1667, 0.1102], ["Si", 0.6667, 0.5, 0.1102], ["Si", 0.8333, 0.8333, 0.1102], ["Si", 0.6667, 1.0, 0.1102], ["Si", 0.8333, 0.3333, 0.1102], ["Si", 0.0, 0.6667, 0.1102], ["Si", 0.0, 0.1667, 0.1102], ["C", 0.1667, 0.6667, 0.124], ["C", 0.3333, 0.0, 0.124], ["C", 0.1667, 0.1667, 0.124], ["C", 0.3333, 0.5, 0.124], ["C", 0.5, 0.8333, 0.124], ["C", 0.5, 0.3333, 0.124], ["C", 0.6667, 0.6667, 0.124], ["C", 0.8333, 0.0, 0.124], ["C", 0.6667, 0.1667, 0.124], ["C", 0.8333, 0.5, 0.124], ["C", 0.0, 0.8333, 0.124], ["C", 0.0, 0.3333, 0.124], ["Si", 0.1667, 0.6667, 0.1653], ["Si", 0.3333, 0.0, 0.1653], ["Si", 0.1667, 0.1667, 0.1653], ["Si", 0.3333, 0.5, 0.1653], ["Si", 0.5, 0.8333, 0.1653], ["Si", 0.5, 0.3333, 0.1653], ["Si", 0.6667, 0.6667, 0.1653], ["Si", 0.8333, 0.0, 0.1653], ["Si", 0.6667, 0.1667, 0.1653], ["Si", 0.8333, 0.5, 0.1653], ["Si", 0.0, 0.8333, 0.1653], ["Si", 0.0, 0.3333, 0.1653], ["C", 1.0, 0.5, 0.179], ["C", 0.1667, 0.8333, 0.179], ["C", 0.0, 0.0, 0.179], ["C", 0.1667, 0.3333, 0.179], ["C", 0.3333, 0.6667, 0.179], ["C", 0.3333, 0.1667, 0.179], ["C", 0.5, 0.5, 0.179], ["C", 0.6667, 0.8333, 0.179], ["C", 0.5, 1.0, 0.179], ["C", 0.6667, 0.3333, 0.179], ["C", 0.8333, 0.6667, 0.179], ["C", 0.8333, 0.1667, 0.179], ["Si", 1.0, 0.5, 0.2204], ["Si", 0.1667, 0.8333, 0.2204], ["Si", 0.0, 0.0, 0.2204], ["Si", 0.1667, 0.3333, 0.2204], ["Si", 0.3333, 0.6667, 0.2204], ["Si", 0.3333, 0.1667, 0.2204], ["Si", 0.5, 0.5, 0.2204], ["Si", 0.6667, 0.8333, 0.2204], ["Si", 0.5, 1.0, 0.2204], ["Si", 0.6667, 0.3333, 0.2204], ["Si", 0.8333, 0.6667, 0.2204], ["Si", 0.8333, 0.1667, 0.2204], ["C", 0.1667, 0.6667, 0.2342], ["C", 0.3333, 0.0, 0.2342], ["C", 0.1667, 0.1667, 0.2342], ["C", 0.3333, 0.5, 0.2342], ["C", 0.5, 0.8333, 0.2342], ["C", 0.5, 0.3333, 0.2342], ["C", 0.6667, 0.6667, 0.2342], ["C", 0.8333, 0.0, 0.2342], ["C", 0.6667, 0.1667, 0.2342], ["C", 0.8333, 0.5, 0.2342], ["C", 0.0, 0.8333, 0.2342], ["C", 0.0, 0.3333, 0.2342], ["H", 0.1667, 0.6667, 0.2577], ["H", 0.3333, 0.0, 0.2577], ["H", 0.1667, 0.1667, 0.2577], ["H", 0.3333, 0.5, 0.2577], ["H", 0.5, 0.8333, 0.2577], ["H", 0.5, 0.3333, 0.2577], ["H", 0.6667, 0.6667, 0.2577], ["H", 0.8333, 0.0, 0.2577], ["H", 0.6667, 0.1667, 0.2577], ["H", 0.8333, 0.5, 0.2577], ["H", 0.0, 0.8333, 0.2577], ["H", 0.0, 0.3333, 0.2577], ["O", 0.5478, 0.833, 0.7499], ["N", 0.4436, 0.838, 0.6883], ["Ta", 0.153, 0.5028, 0.7742], ["Ta", 0.5794, 0.9574, 0.7176], ["O", 0.7537, 0.4675, 0.7686], ["Ta", 0.3935, 0.6107, 0.9351], ["O", 0.1692, 0.3435, 0.9635], ["O", 0.9325, 0.4865, 0.9024], ["O", 0.0151, 0.0348, 0.8034], ["O", 0.525, 0.3041, 0.9037], ["O", 0.0942, 0.5149, 0.7357], ["Ta", 0.5596, 0.6881, 0.7757], ["O", 0.3623, 0.9063, 0.7959], ["O", 0.8242, 0.1757, 0.6358], ["O", 0.0006, 0.3729, 0.8492], ["O", 0.3436, 0.5597, 0.767], ["O", 0.6668, 0.8498, 0.6331], ["N", 0.2978, 0.0645, 0.6871], ["O", 0.5486, 0.3689, 0.7176], ["Ta", 0.5692, 0.4924, 0.8865], ["O", 0.5128, 0.3838, 0.8468], ["O", 0.0361, 0.2949, 0.9007], ["O", 0.4188, 0.4825, 0.9076], ["O", 0.7806, 0.6262, 0.8262], ["O", 0.8337, 0.1528, 0.9626], ["Hf", 0.3596, 0.9384, 0.663], ["O", 0.3438, 0.6885, 0.6351], ["Ta", 0.1274, 0.3824, 0.7091], ["Ta", 0.8579, 0.25, 0.822], ["Ta", 0.089, 0.4989, 0.8816], ["O", 0.5201, 0.7919, 0.9168], ["O", 0.3434, 0.1609, 0.9626], ["N", 0.8413, 0.6827, 0.6381], ["Ta", 0.6589, 0.9756, 0.9347], ["O", 0.9876, 0.5302, 0.962], ["O", 0.5443, 0.5106, 0.7897], ["O", 0.3962, 0.8489, 0.8525], ["Ta", 0.1547, 0.1136, 0.6641], ["Ta", 0.4506, 0.7067, 0.8515], ["O", 0.6727, 0.7397, 0.683], ["O", 0.2969, 0.1267, 0.6341], ["O", 0.7381, 0.5784, 0.9076], ["Ta", 0.6634, 0.451, 0.809], ["O", 0.8258, 0.0256, 0.9124], ["Ta", 0.9008, 0.846, 0.8202], ["Hf", 0.978, 0.1056, 0.8751], ["O", 0.1182, 0.6699, 0.8588], ["N", 0.6792, 0.6622, 0.7409], ["Ta", 0.1491, 0.9604, 0.9342], ["O", 0.1644, 0.8186, 0.6394], ["Ta", 0.3224, 0.2124, 0.8348], ["O", 0.2286, 0.5728, 0.9136], ["O", 0.495, 0.5348, 0.6374], ["O", 0.8076, 0.4538, 0.6862], ["Ta", 0.7303, 0.5259, 0.7309], ["Ta", 0.505, 0.1779, 0.9336], ["Ta", 0.5093, 0.0788, 0.7833], ["O", 0.767, 0.9924, 0.7111], ["Ta", 0.408, 0.1653, 0.722], ["N", 0.0343, 0.7851, 0.9153], ["Hf", 0.0176, 0.1898, 0.9385], ["O", 0.3316, 0.6776, 0.967], ["O", 0.2819, 0.5425, 0.858], ["O", 0.2947, 0.5245, 0.6913], ["O", 0.7424, 0.8123, 0.7941], ["O", 0.8279, 0.0962, 0.8461], ["O", 0.6686, 0.8568, 0.9657], ["N", 0.2828, 0.1278, 0.7527], ["O", 0.4966, 0.2293, 0.8018], ["O", 0.7603, 0.3542, 0.8262], ["O", 0.1665, 0.641, 0.8], ["Hf", 0.4594, 0.6614, 0.6662], ["O", 0.6457, 0.3187, 0.9623], ["O", 0.6774, 0.3224, 0.6358], ["O", 0.9195, 0.9065, 0.8584], ["O", 0.6294, 0.1354, 0.6867], ["O", 0.2758, 0.0193, 0.8382], ["O", 0.264, 0.2661, 0.8014], ["O", 0.5186, 0.0109, 0.9636], ["O", 0.4807, 0.7166, 0.812], ["O", 0.624, 0.1138, 0.9153], ["O", 0.1654, 0.2832, 0.6374], ["O", 0.1298, 0.3004, 0.7475], ["O", 0.6883, 0.1123, 0.7955], ["Ta", 0.9063, 0.608, 0.9313], ["Ta", 0.7786, 0.2774, 0.6656], ["N", 0.9787, 0.932, 0.6819], ["O", 0.5018, 0.0126, 0.6325], ["O", 0.0019, 0.3249, 0.7919], ["O", 0.9846, 0.9849, 0.7481], ["O", 0.5954, 0.669, 0.8671], ["Ta", 0.8206, 0.8384, 0.6547], ["Hf", 0.8454, 0.8565, 0.7205], ["Hf", 0.9562, 0.6402, 0.6676], ["O", 0.1705, 0.8576, 0.9667], ["O", 0.8303, 0.6658, 0.9644], ["O", 0.983, 0.5081, 0.6385], ["O", 0.9887, 0.0041, 0.6316], ["N", 0.5174, 0.0815, 0.74], ["Ta", 0.2177, 0.8097, 0.8291], ["O", 0.02, 0.0166, 0.964], ["O", 0.0966, 0.0889, 0.9122], ["O", 0.9027, 0.6859, 0.7106], ["Ta", 0.1301, 0.1449, 0.7697], ["O", 0.0507, 0.806, 0.8123], ["O", 0.3299, 0.0228, 0.9163], ["O", 0.1704, 0.2352, 0.6947], ["O", 0.9603, 0.3193, 0.6874], ["O", 0.4822, 0.5345, 0.9633], ["O", 0.1819, 0.2091, 0.8582]]}, "structure_after_r2scan": {"lattice_angstrom": [[9.228, 5.328, 0.0], [-9.228, 5.328, 0.0], [0.0, 0.0, 45.687]], "sites_fractional": [["Si", 0.9956, 0.499, 0.6021], ["Si", 0.1638, 0.8308, 0.6006], ["Si", 0.0004, 0.0035, 0.5983], ["Si", 0.1667, 0.3373, 0.6033], ["Si", 0.3333, 0.6663, 0.5999], ["Si", 0.3254, 0.1628, 0.6001], ["Si", 0.4972, 0.4998, 0.5999], ["Si", 0.663, 0.8326, 0.5976], ["Si", 0.5008, 0.0021, 0.5976], ["Si", 0.6659, 0.3293, 0.6007], ["Si", 0.8288, 0.6656, 0.5999], ["Si", 0.8333, 0.1677, 0.5988], ["C", 0.1641, 0.6648, 0.5877], ["C", 0.3298, 0.9978, 0.5863], ["C", 0.1647, 0.1695, 0.586], ["C", 0.3324, 0.5011, 0.5863], ["C", 0.4975, 0.8333, 0.5853], ["C", 0.4975, 0.3304, 0.588], ["C", 0.6644, 0.6659, 0.5855], ["C", 0.8319, 0.9999, 0.5857], ["C", 0.6666, 0.1666, 0.585], ["C", 0.8306, 0.4994, 0.587], ["C", 0.9994, 0.8334, 0.5867], ["C", 0.9993, 0.3359, 0.5871], ["Si", 0.1659, 0.6657, 0.5453], ["Si", 0.3319, 0.9992, 0.5448], ["Si", 0.1664, 0.1678, 0.545], ["Si", 0.3328, 0.5, 0.5452], ["Si", 0.4994, 0.8327, 0.5442], ["Si", 0.4994, 0.3326, 0.5455], ["Si", 0.6662, 0.6661, 0.5445], ["Si", 0.8334, 0.0003, 0.5444], ["Si", 0.667, 0.1671, 0.5443], ["Si", 0.8328, 0.4995, 0.5452], ["Si", 0.0004, 0.8332, 0.5449], ["Si", 0.0004, 0.3345, 0.5455], ["C", 0.1667, 0.5, 0.5311], ["C", 0.3333, 0.8333, 0.5311], ["C", 0.1667, 1.0, 0.5311], ["C", 0.3333, 0.3333, 0.5311], ["C", 0.5, 0.6667, 0.5311], ["C", 0.5, 0.1667, 0.5311], ["C", 0.6667, 0.5, 0.5311], ["C", 0.8333, 0.8333, 0.5311], ["C", 0.6667, 1.0, 0.5311], ["C", 0.8333, 0.3333, 0.5311], ["C", 0.0, 0.6667, 0.5311], ["C", 0.0, 0.1667, 0.5311], ["Si", 0.1667, 0.5, 0.4896], ["Si", 0.3333, 0.8333, 0.4896], ["Si", 0.1667, 1.0, 0.4896], ["Si", 0.3333, 0.3333, 0.4896], ["Si", 0.5, 0.6667, 0.4896], ["Si", 0.5, 0.1667, 0.4896], ["Si", 0.6667, 0.5, 0.4896], ["Si", 0.8333, 0.8333, 0.4896], ["Si", 0.6667, 1.0, 0.4896], ["Si", 0.8333, 0.3333, 0.4896], ["Si", 0.0, 0.6667, 0.4896], ["Si", 0.0, 0.1667, 0.4896], ["C", 0.1667, 0.6667, 0.4758], ["C", 0.3333, 0.0, 0.4758], ["C", 0.1667, 0.1667, 0.4758], ["C", 0.3333, 0.5, 0.4758], ["C", 0.5, 0.8333, 0.4758], ["C", 0.5, 0.3333, 0.4758], ["C", 0.6667, 0.6667, 0.4758], ["C", 0.8333, 0.0, 0.4758], ["C", 0.6667, 0.1667, 0.4758], ["C", 0.8333, 0.5, 0.4758], ["C", 0.0, 0.8333, 0.4758], ["C", 0.0, 0.3333, 0.4758], ["Si", 0.1667, 0.6667, 0.4345], ["Si", 0.3333, 0.0, 0.4345], ["Si", 0.1667, 0.1667, 0.4345], ["Si", 0.3333, 0.5, 0.4345], ["Si", 0.5, 0.8333, 0.4345], ["Si", 0.5, 0.3333, 0.4345], ["Si", 0.6667, 0.6667, 0.4345], ["Si", 0.8333, 0.0, 0.4345], ["Si", 0.6667, 0.1667, 0.4345], ["Si", 0.8333, 0.5, 0.4345], ["Si", 0.0, 0.8333, 0.4345], ["Si", 0.0, 0.3333, 0.4345], ["C", 1.0, 0.5, 0.4208], ["C", 0.1667, 0.8333, 0.4208], ["C", 0.0, 0.0, 0.4208], ["C", 0.1667, 0.3333, 0.4208], ["C", 0.3333, 0.6667, 0.4208], ["C", 0.3333, 0.1667, 0.4208], ["C", 0.5, 0.5, 0.4208], ["C", 0.6667, 0.8333, 0.4208], ["C", 0.5, 1.0, 0.4208], ["C", 0.6667, 0.3333, 0.4208], ["C", 0.8333, 0.6667, 0.4208], ["C", 0.8333, 0.1667, 0.4208], ["Si", 1.0, 0.5, 0.3794], ["Si", 0.1667, 0.8333, 0.3794], ["Si", 0.0, 0.0, 0.3794], ["Si", 0.1667, 0.3333, 0.3794], ["Si", 0.3333, 0.6667, 0.3794], ["Si", 0.3333, 0.1667, 0.3794], ["Si", 0.5, 0.5, 0.3794], ["Si", 0.6667, 0.8333, 0.3794], ["Si", 0.5, 1.0, 0.3794], ["Si", 0.6667, 0.3333, 0.3794], ["Si", 0.8333, 0.6667, 0.3794], ["Si", 0.8333, 0.1667, 0.3794], ["C", 0.1667, 0.6667, 0.3656], ["C", 0.3333, 0.0, 0.3656], ["C", 0.1667, 0.1667, 0.3656], ["C", 0.3333, 0.5, 0.3656], ["C", 0.5, 0.8333, 0.3656], ["C", 0.5, 0.3333, 0.3656], ["C", 0.6667, 0.6667, 0.3656], ["C", 0.8333, 0.0, 0.3656], ["C", 0.6667, 0.1667, 0.3656], ["C", 0.8333, 0.5, 0.3656], ["C", 0.0, 0.8333, 0.3656], ["C", 0.0, 0.3333, 0.3656], ["H", 0.1667, 0.6667, 0.3422], ["H", 0.3333, 0.0, 0.3422], ["H", 0.1667, 0.1667, 0.3422], ["H", 0.3333, 0.5, 0.3422], ["H", 0.5, 0.8333, 0.3422], ["H", 0.5, 0.3333, 0.3422], ["H", 0.6667, 0.6667, 0.3422], ["H", 0.8333, 0.0, 0.3422], ["H", 0.6667, 0.1667, 0.3422], ["H", 0.8333, 0.5, 0.3422], ["H", 0.0, 0.8333, 0.3422], ["H", 0.0, 0.3333, 0.3422], ["Si", 0.9988, 0.5027, 0.9982], ["Si", 0.169, 0.8337, 0.0025], ["Si", 0.0048, 0.9987, 0.0001], ["Si", 0.1693, 0.3344, 0.9999], ["Si", 0.3333, 0.667, 0.0017], ["Si", 0.3373, 0.1649, 0.9991], ["Si", 0.4986, 0.504, 0.9991], ["Si", 0.6688, 0.8337, 0.0013], ["Si", 0.5038, 0.9978, 0.0001], ["Si", 0.665, 0.3305, 0.9985], ["Si", 0.8327, 0.6633, 0.9993], ["Si", 0.8357, 0.1639, 0.9992], ["C", 0.1658, 0.665, 0.0141], ["C", 0.3384, 0.0009, 0.0142], ["C", 0.1707, 0.1671, 0.0132], ["C", 0.3326, 0.4996, 0.0143], ["C", 0.5015, 0.8328, 0.0145], ["C", 0.5007, 0.3353, 0.0122], ["C", 0.6679, 0.6663, 0.0133], ["C", 0.8377, 0.0003, 0.0137], ["C", 0.6699, 0.1664, 0.0129], ["C", 0.8312, 0.4967, 0.0131], ["C", 0.9991, 0.8311, 0.014], ["C", 0.0005, 0.3343, 0.012], ["Si", 0.1659, 0.6656, 0.0552], ["Si", 0.3348, 0.0006, 0.0552], ["Si", 0.1678, 0.1668, 0.0548], ["Si", 0.3331, 0.4995, 0.0552], ["Si", 0.5, 0.8334, 0.0555], ["Si", 0.5, 0.3339, 0.0543], ["Si", 0.6669, 0.6662, 0.0548], ["Si", 0.8344, 0.0002, 0.0551], ["Si", 0.6676, 0.1669, 0.0547], ["Si", 0.8326, 0.499, 0.0545], ["Si", 0.999, 0.8327, 0.0552], ["Si", 0.9996, 0.3336, 0.0543], ["C", 0.1667, 0.5, 0.0688], ["C", 0.3333, 0.8333, 0.0688], ["C", 0.1667, 1.0, 0.0688], ["C", 0.3333, 0.3333, 0.0688], ["C", 0.5, 0.6667, 0.0688], ["C", 0.5, 0.1667, 0.0688], ["C", 0.6667, 0.5, 0.0688], ["C", 0.8333, 0.8333, 0.0688], ["C", 0.6667, 1.0, 0.0688], ["C", 0.8333, 0.3333, 0.0688], ["C", 0.0, 0.6667, 0.0688], ["C", 0.0, 0.1667, 0.0688], ["Si", 0.1667, 0.5, 0.1102], ["Si", 0.3333, 0.8333, 0.1102], ["Si", 0.1667, 1.0, 0.1102], ["Si", 0.3333, 0.3333, 0.1102], ["Si", 0.5, 0.6667, 0.1102], ["Si", 0.5, 0.1667, 0.1102], ["Si", 0.6667, 0.5, 0.1102], ["Si", 0.8333, 0.8333, 0.1102], ["Si", 0.6667, 1.0, 0.1102], ["Si", 0.8333, 0.3333, 0.1102], ["Si", 0.0, 0.6667, 0.1102], ["Si", 0.0, 0.1667, 0.1102], ["C", 0.1667, 0.6667, 0.124], ["C", 0.3333, 0.0, 0.124], ["C", 0.1667, 0.1667, 0.124], ["C", 0.3333, 0.5, 0.124], ["C", 0.5, 0.8333, 0.124], ["C", 0.5, 0.3333, 0.124], ["C", 0.6667, 0.6667, 0.124], ["C", 0.8333, 0.0, 0.124], ["C", 0.6667, 0.1667, 0.124], ["C", 0.8333, 0.5, 0.124], ["C", 0.0, 0.8333, 0.124], ["C", 0.0, 0.3333, 0.124], ["Si", 0.1667, 0.6667, 0.1653], ["Si", 0.3333, 0.0, 0.1653], ["Si", 0.1667, 0.1667, 0.1653], ["Si", 0.3333, 0.5, 0.1653], ["Si", 0.5, 0.8333, 0.1653], ["Si", 0.5, 0.3333, 0.1653], ["Si", 0.6667, 0.6667, 0.1653], ["Si", 0.8333, 0.0, 0.1653], ["Si", 0.6667, 0.1667, 0.1653], ["Si", 0.8333, 0.5, 0.1653], ["Si", 0.0, 0.8333, 0.1653], ["Si", 0.0, 0.3333, 0.1653], ["C", 1.0, 0.5, 0.179], ["C", 0.1667, 0.8333, 0.179], ["C", 0.0, 0.0, 0.179], ["C", 0.1667, 0.3333, 0.179], ["C", 0.3333, 0.6667, 0.179], ["C", 0.3333, 0.1667, 0.179], ["C", 0.5, 0.5, 0.179], ["C", 0.6667, 0.8333, 0.179], ["C", 0.5, 1.0, 0.179], ["C", 0.6667, 0.3333, 0.179], ["C", 0.8333, 0.6667, 0.179], ["C", 0.8333, 0.1667, 0.179], ["Si", 1.0, 0.5, 0.2204], ["Si", 0.1667, 0.8333, 0.2204], ["Si", 0.0, 0.0, 0.2204], ["Si", 0.1667, 0.3333, 0.2204], ["Si", 0.3333, 0.6667, 0.2204], ["Si", 0.3333, 0.1667, 0.2204], ["Si", 0.5, 0.5, 0.2204], ["Si", 0.6667, 0.8333, 0.2204], ["Si", 0.5, 1.0, 0.2204], ["Si", 0.6667, 0.3333, 0.2204], ["Si", 0.8333, 0.6667, 0.2204], ["Si", 0.8333, 0.1667, 0.2204], ["C", 0.1667, 0.6667, 0.2342], ["C", 0.3333, 0.0, 0.2342], ["C", 0.1667, 0.1667, 0.2342], ["C", 0.3333, 0.5, 0.2342], ["C", 0.5, 0.8333, 0.2342], ["C", 0.5, 0.3333, 0.2342], ["C", 0.6667, 0.6667, 0.2342], ["C", 0.8333, 0.0, 0.2342], ["C", 0.6667, 0.1667, 0.2342], ["C", 0.8333, 0.5, 0.2342], ["C", 0.0, 0.8333, 0.2342], ["C", 0.0, 0.3333, 0.2342], ["H", 0.1667, 0.6667, 0.2577], ["H", 0.3333, 0.0, 0.2577], ["H", 0.1667, 0.1667, 0.2577], ["H", 0.3333, 0.5, 0.2577], ["H", 0.5, 0.8333, 0.2577], ["H", 0.5, 0.3333, 0.2577], ["H", 0.6667, 0.6667, 0.2577], ["H", 0.8333, 0.0, 0.2577], ["H", 0.6667, 0.1667, 0.2577], ["H", 0.8333, 0.5, 0.2577], ["H", 0.0, 0.8333, 0.2577], ["H", 0.0, 0.3333, 0.2577], ["O", 0.6459, 0.8217, 0.7417], ["N", 0.4714, 0.8087, 0.6887], ["Ta", 0.1766, 0.4636, 0.7704], ["Ta", 0.6241, 0.9393, 0.7118], ["O", 0.763, 0.4191, 0.769], ["Ta", 0.4118, 0.6076, 0.935], ["O", 0.1665, 0.3303, 0.9637], ["O", 0.9603, 0.4783, 0.9029], ["O", 0.0399, 0.9879, 0.7997], ["O", 0.5138, 0.2743, 0.9036], ["O", 0.1089, 0.4723, 0.7333], ["Ta", 0.5784, 0.6436, 0.7729], ["O", 0.3898, 0.8666, 0.7941], ["O", 0.8293, 0.1687, 0.6347], ["O", 0.0152, 0.3649, 0.8462], ["O", 0.3729, 0.5411, 0.7614], ["O", 0.6626, 0.8302, 0.634], ["N", 0.3119, 0.0013, 0.6869], ["O", 0.5562, 0.306, 0.7187], ["Ta", 0.5757, 0.462, 0.8854], ["O", 0.5209, 0.344, 0.8452], ["O", 0.0512, 0.2726, 0.8972], ["O", 0.4461, 0.4806, 0.9081], ["O", 0.7995, 0.5847, 0.826], ["O", 0.8407, 0.1444, 0.9622], ["Hf", 0.3641, 0.872, 0.6601], ["O", 0.3485, 0.6871, 0.6367], ["Ta", 0.1395, 0.3396, 0.7043], ["Ta", 0.8857, 0.2244, 0.8204], ["Ta", 0.1048, 0.474, 0.881], ["O", 0.5346, 0.7881, 0.916], ["O", 0.3459, 0.1494, 0.963], ["N", 0.8312, 0.6802, 0.6378], ["Ta", 0.6723, 0.9693, 0.9344], ["O", 0.9914, 0.5168, 0.9625], ["O", 0.5592, 0.4752, 0.7905], ["O", 0.4189, 0.8148, 0.8499], ["Ta", 0.1653, 0.0344, 0.6672], ["Ta", 0.4664, 0.6701, 0.8482], ["O", 0.6694, 0.69, 0.6832], ["O", 0.2952, 0.1357, 0.6355], ["O", 0.7444, 0.5414, 0.9063], ["Ta", 0.6778, 0.4093, 0.809], ["O", 0.838, 0.0093, 0.9125], ["Ta", 0.9201, 0.8031, 0.8181], ["Hf", 0.0005, 0.0679, 0.8749], ["O", 0.1435, 0.65, 0.8578], ["N", 0.6711, 0.5929, 0.7396], ["Ta", 0.1548, 0.9432, 0.9349], ["O", 0.1636, 0.8233, 0.6386], ["Ta", 0.3355, 0.1739, 0.8306], ["O", 0.2462, 0.5527, 0.9127], ["O", 0.5, 0.5132, 0.6353], ["O", 0.8038, 0.44, 0.6863], ["Ta", 0.7423, 0.4725, 0.7303], ["Ta", 0.5071, 0.1596, 0.935], ["Ta", 0.5359, 0.0415, 0.7828], ["O", 0.8008, 0.9563, 0.6941], ["Ta", 0.4244, 0.106, 0.7218], ["N", 0.0335, 0.7705, 0.9154], ["Hf", 0.025, 0.1784, 0.9376], ["O", 0.3386, 0.6698, 0.966], ["O", 0.2971, 0.5084, 0.8566], ["O", 0.3172, 0.4862, 0.6924], ["O", 0.7661, 0.7677, 0.7917], ["O", 0.8647, 0.0803, 0.8457], ["O", 0.6693, 0.8457, 0.9657], ["N", 0.2882, 0.0686, 0.7508], ["O", 0.509, 0.188, 0.7999], ["O", 0.7668, 0.3078, 0.8255], ["O", 0.187, 0.599, 0.797], ["Hf", 0.4682, 0.6234, 0.6652], ["O", 0.6468, 0.3096, 0.9624], ["O", 0.6798, 0.3128, 0.6361], ["O", 0.9374, 0.8737, 0.8559], ["O", 0.6648, 0.1214, 0.6878], ["O", 0.2896, 0.9795, 0.8343], ["O", 0.2766, 0.2312, 0.7976], ["O", 0.5226, 0.0027, 0.9638], ["O", 0.4983, 0.6797, 0.8087], ["O", 0.6367, 0.1083, 0.916], ["O", 0.175, 0.3486, 0.6375], ["O", 0.1591, 0.2688, 0.7432], ["O", 0.7139, 0.0749, 0.795], ["Ta", 0.9122, 0.5903, 0.9314], ["Ta", 0.7939, 0.2733, 0.6642], ["N", 0.9844, 0.8559, 0.6819], ["O", 0.5023, 0.0037, 0.6335], ["O", 0.0279, 0.2862, 0.7897], ["O", 0.9808, 0.9612, 0.7437], ["O", 0.6144, 0.639, 0.8642], ["Ta", 0.8216, 0.8418, 0.6582], ["Hf", 0.8308, 0.7988, 0.7218], ["Hf", 0.9444, 0.6382, 0.6675], ["O", 0.1714, 0.8426, 0.9675], ["O", 0.8333, 0.6526, 0.9637], ["O", 0.9802, 0.507, 0.6387], ["O", 0.9934, 0.9981, 0.635], ["N", 0.5405, 0.0306, 0.7398], ["Ta", 0.2364, 0.7726, 0.8259], ["O", 0.0232, 0.0074, 0.9638], ["O", 0.1143, 0.0792, 0.9129], ["O", 0.9135, 0.6533, 0.7164], ["Ta", 0.1418, 0.1017, 0.7657], ["O", 0.0654, 0.758, 0.8089], ["O", 0.3349, 0.9965, 0.9184], ["O", 0.1587, 0.1742, 0.6898], ["O", 0.9698, 0.3063, 0.686], ["O", 0.4874, 0.5245, 0.9638], ["O", 0.1976, 0.1677, 0.8557]]}, "definitions": "The barrier for holes is the channel's valence edge less the insulator's, and that for electrons is the insulator's conduction edge less the channel's. By our own rule, the glass's valence edge passes over one filled level for every 20 anions, which in oxides usually puts it 0.2 to 0.7 eV under the highest, and with nitrogen can put it further. Its conduction edge passes over up to as many empty levels that are spread over fewer than ten atoms.", "run_times": ["r²SCAN and HSE06 on the channel's crystal (8 atoms): 8 s on 16 vCPUs (Intel Xeon).", "melt, quench and vibrations of the glass with PET-MAD, 6 runs (99 atoms): 874 to 940 s each on 4 vCPUs (Intel Xeon).", "r²SCAN relaxation of the glass in the DFT code, 6 runs (99 atoms): 133 to 1,050 s each on 16 vCPUs (AMD EPYC, Intel Xeon).", "levels of the glass in the DFT code, once with HSE06 and twice with dielectric-dependent PBE0, 6 runs (99 atoms): 275 to 479 s each on 16 vCPUs (AMD EPYC, Intel Xeon).", "melt and quench of the insulator on the channel with PET-MAD, 10 runs (278 atoms): 1,269 to 2,013 s each on 16 vCPUs (AMD EPYC).", "r²SCAN relaxation of the stack in the DFT code, 10 runs (374 atoms): 279 to 721 s each on 16 vCPUs (AMD EPYC, Intel Xeon)."]}